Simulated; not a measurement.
{"formula": "DyH3", "space_group": "P-3c1", "property": "quasiparticle band gap", "method": {"name": "G₀W₀ from HSE06, without phonons or spin–orbit coupling", "program": "our DFT code"}, "notes": ["The 4f electrons of Dy are held in the core, so this is the gap between the other bands, and any 4f level inside it is missed. There is no harder PAW file with that core, so every run has the usual one for Dy.", "Our DFT code gives the quasiparticle levels, and our own scripts extrapolate them in plane waves and k-points and interpolate them onto a denser mesh of k-points.", "The remaining notes are on the crystal's structure and ground state.", "Dy is calculated as trivalent, with its 4f electrons held in the core, so their moment and levels are left out. Its PAW file is pslibrary's, regenerated with an added f projector that was set by agreement with VASP."], "caution": "Some of these results are doubtful; see the notes after them.", "values": {"band_gap_eV": 1.07, "gap_type": "direct", "valence_top_at": "Γ", "conduction_bottom_at": "Γ", "least_direct_gap_eV": 1.07, "numerical_error_eV": 0.06, "quasiparticle_weight_at_valence_top": 0.8, "quasiparticle_weight_at_conduction_bottom": 0.82, "gap_between_the_same_states_in_HSE06_eV": 0.25, "gap_between_the_same_states_with_bare_exchange_eV": 5.8}, "structure": {"cell": {"a": 6.312, "c": 6.585}, "sites": [["Dy", "6f", 0.3373, 0, 0.25], ["H", "2a", 0, 0, 0.25], ["H", "4d", "1/3", "2/3", 0.1873], ["H", "12g", 0.0313, 0.3523, 0.9089]], "relaxed_in": "r²SCAN", "starting_structure": "a calculated one from the Materials Project"}, "ground_state": {"method": "r²SCAN", "program": "our DFT code", "energy_above_hull_meV_per_atom": 0, "band_gap_eV": 0.0, "magnetic_order_without_4f_moments": "none"}, "notes_on_the_results": {"notes": ["On 64 k-points, with the screening and the empty bands cut off at 100 eV, G₀W₀'s gap is an unconverged 0.87 eV. Extrapolating the mesh, from 36 and 64 points, changes that by 0.00 eV. Extrapolating the basis, by runs with harder PAW files and cutoffs of up to 260 eV on a coarser mesh, and by a remainder that is fitted to higher cutoffs in small cells, changes it by +0.20 eV. The numerical error is about ±0.06 eV, mostly from the basis.", "A gap as narrow as HSE06's screens too strongly, and one step of GW from it is unreliable.", "The remaining notes are on the crystal's structure and ground state.", "The ground state's bands, in r²SCAN, touch or overlap only slightly, and that functional can close a real gap."], "on_the_method": {"known_error": "We have no test from so narrow a gap in HSE06, and in our tests on six crystals whose gaps in r²SCAN are too narrow to start from, G₀W₀ from HSE06 without spin–orbit coupling was 0.1 to 0.5 eV wider than the measured gap."}}, "run_times": {"this_property": ["Our DFT code, G₀W₀@HSE06 quasiparticle energies with their ground state, 5 runs (24 atoms): from 24 s (9 k-points, 597 bands, 105 eV screening cutoff) to 66 s (9 k-points, 2,205 bands, 260 eV screening cutoff) on 16 vCPUs, summing to 3.5 min.", "Our DFT code, G₀W₀@HSE06 quasiparticle energies with their ground state (24 atoms, 9 k-points, 558 bands, 100 eV screening cutoff): 73 s on 4 vCPUs (Intel Xeon).", "Our DFT code, r²SCAN single point with band energies (24 atoms, 243 k-points, bands at 13 k-points): 11 s on 16 vCPUs (Intel Xeon).", "Together these used 64 vCPU-minutes."]}}